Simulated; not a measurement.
{"subject": "Diffusion of P along the Σ3 (111)[1-10] symmetric tilt boundary of Al (fcc)", "series": ["Solutes and the host's own atoms diffusing along the Σ3 (111)[1-10] symmetric tilt boundary of Al (fcc), in which the moving element changes", "Diffusion of P along grain boundaries of Al (fcc), in which the boundary changes", "Diffusion of P along the Σ3 (111)[1-10] symmetric tilt boundary of metals, in which the host changes"], "method": "Plane-wave PAW r²SCAN, at a cutoff of 300 eV, with no spin–orbit coupling, zero-point energy, tunnelling or entropy. The periodic cell has 144 sites and one defect, 9.8 Å from its images. Its size is fixed, as are the atoms at its second boundary, 13.9 Å away. The perfect crystal's cell has 108 sites, and meshes that are about as dense. A learned potential proposed the defect's forms and the hops between them, some of several atoms at once, within about 4.5 Å of the boundary. An optimiser of ours then relaxed on r²SCAN's forces the forms that might be lowest, and the forms and saddles of the lowest routes, aiming at 0.03 eV/Å, on 6 k-points and with a Gaussian smearing of 0.25 eV. Those runs had no spin. Hops in which atoms pass from site to site in a ring round the cell were left out. Each relaxed hop was traced from end to end, in steps that move no atom by more than about 1 Å, so a short one may have no points but its ends and its top. No frequencies were calculated. Each energy is a single point on 24 k-points, with a search for lower electronic states, extrapolated from a smearing of 0.15 eV. There the program solves a few k-points and interpolates to the rest, and the search's trials take a coarser mesh. The other methods are such single points on r²SCAN's deciding structures, on 24 k-points, scaled to their own volume of Al: PBEsol (300 eV, lengths × 1.0048) and RPBE (300 eV, lengths × 1.0177). Lengths, charges and moments are r²SCAN's. A route is a chain of hops that carries P on without end, at least partly along the named direction, and its migration barrier is its highest point over that defect's lowest form. A guest and its vacancy or extra atom travel together, within about half the cell's width, so routes on which they part are left out. Each activation energy counts from the lowest state in its own cell, so where the boundary binds the mover it can have a higher one than the crystal and still carry more. An activation energy adds the cost of forming that defect from the lowest state of P in the same cell, with the host's atoms taken from or given to the perfect crystal.", "known_errors": "In random cases without a gap, a second search, twice as hard and on another potential, changed the easiest direction's value by 0.03 eV on average (2% of the mean value), and by over 0.1 eV in 4 of 32, and the other direction's by 0.02 eV on average (1% of the mean value), and by over 0.1 eV in 3 of 32. In tests, mostly of metals' grain boundaries, a new search in a cell of about twice the area changed the easiest direction's value by 0.15 eV on average (8% of the mean value), and by over 0.1 eV in 7 of 12, and the other direction's by 0.13 eV on average (6% of the mean value), and by over 0.1 eV in 3 of 11. One ordered boundary or interface at 0 K isn't a real one, which is more disordered and has many routes.", "lab_check": "This sort missed its lab check, of activation energies in metals. Differences between guests in one metal were off by 0.41 eV, or 148% of their measured size. Differences between metals' self-diffusion were off by 0.50 eV, or 54% of their measured size. Most guests' measurements are of the triple product, which includes segregation, and were compared with the route's top over the guest in the perfect crystal. The median of three of our higher-energy boundaries stood for a polycrystal. Each was taken in its easiest direction, though a real polycrystal needs the harder ones too.", "clean_boundary": {"method": "r²SCAN", "crystal": "fcc", "sigma": 3, "disorientation_deg": 60.0, "energy_J_m2": 0.067, "excess_volume_A": 0.03, "work_of_separation_J_m2": 1.82, "roomiest_hole_radius_A": 2.0, "roomiest_hole_radius_in_the_bulk_A": 2.0, "repeat_in_coincidence_cells": 1, "found_by": "A search of 4,520 trials on interatomic potentials, ranked by the learned PET-MAD, varied the grains' slide, the boundary's number of atoms and its repeat, at the crystal's composition. r²SCAN relaxed the lowest candidates, and this is the lowest of those that ended soundly, or the simplest that ties with it."}, "in_the_perfect_crystal": [{"defect": "P on a site", "searched": {"PET-MAD": {"starts": 5, "forms": 1}, "r²SCAN": {"forms": 1}}, "forms": [{"form": "A", "P": {"neighbours_A": {"Al": [2.76, 2.77, 2.79, 2.79, 2.8, 2.81, 2.81, 2.83, 2.84, 2.84, 2.87, 2.87]}, "next_atom_beyond_those_A": 3.94, "Voronoi_volume_A3": 15.8, "from_the_nearest_Al_site_A": 0.06}, "over_the_lowest_form_eV": {"r²SCAN": 0.0}}], "lowest_form_over_the_lowest_state_of_P_here_eV": {"r²SCAN": 0.0, "PBEsol": 0.0, "RPBE": 0.0}}, {"defect": "P in place of Al, with one Al vacancy", "searched": {"PET-MAD": {"starts": 22, "forms": 9, "paths": 57}, "r²SCAN": {"forms": 1, "paths": 2, "further_tops_looked_at": 2}}, "forms": [{"form": "A", "P": {"neighbours_A": {"Al": [2.63, 2.63, 2.63, 2.64, 2.83, 2.84, 2.97, 2.97, 2.97, 2.98, 3.12]}, "next_atom_beyond_those_A": 3.78, "Voronoi_volume_A3": 17.3, "from_the_nearest_Al_site_A": 0.31}, "emptiest_Al_site_before_it_was_emptied": {"neighbours_A": {"Al": [2.82, 2.82, 2.82, 2.82, 2.82, 2.82, 2.82, 2.82, 2.82, 2.82, 2.82, 2.82]}, "next_atom_beyond_those_A": 3.99, "Voronoi_volume_A3": 15.9}, "nearest_atom_to_that_site_now_A": 2.52, "P_to_that_A": 2.52, "over_the_lowest_form_eV": {"r²SCAN": 0.0}}], "lowest_form_over_the_lowest_state_of_P_here_eV": {"r²SCAN": 0.54, "PBEsol": 0.62, "RPBE": 0.48}, "main_hops": [{"hop": 1, "between_forms": ["A", "A"], "atoms_that_move_A": [["P", 2.21]], "P_at_the_top": {"neighbours_A": {"Al": [2.43, 2.43, 2.54, 2.55, 2.83, 2.84]}, "next_atom_beyond_those_A": 3.37, "Voronoi_volume_A3": 19.1}, "top_over_its_two_ends_eV": {"r²SCAN": [0.23, 0.23]}, "top_over_the_lowest_form_eV": {"r²SCAN": 0.23}}, {"hop": 2, "between_forms": ["A", "A"], "atoms_that_move_A": [["Al", 2.69]], "Al_at_the_top": {"neighbours_A": {"P": [2.48], "Al": [2.59, 2.61, 2.69]}, "next_atom_beyond_those_A": 2.99, "Voronoi_volume_A3": 20.1}, "top_over_its_two_ends_eV": {"r²SCAN": [0.69, 0.69]}, "top_over_the_lowest_form_eV": {"r²SCAN": 0.69}}], "lowest_route_in_any_direction": {"hops_in_a_repeat": 4, "repeat_A": 2.83, "highest_hop": 2, "migration_barrier_eV": {"r²SCAN": 0.69, "PBEsol": 0.53, "RPBE": 0.53}}}, {"defect": "P as an interstitial, or on a site beside an interstitial Al atom", "searched": {"PET-MAD": {"starts": 46, "forms": 3, "paths": 93}, "r²SCAN": {"forms": 1, "paths": 10, "further_tops_looked_at": 21}}, "forms": [{"form": "A", "P": {"neighbours_A": {"Al": [2.22, 2.35, 2.36, 2.37, 2.38]}, "next_atom_beyond_those_A": 2.76, "Voronoi_volume_A3": 13.2, "from_the_nearest_Al_site_A": 1.33}, "host_atoms_well_off_their_sites": 1, "over_the_lowest_form_eV": {"r²SCAN": 0.0}}], "lowest_form_over_the_lowest_state_of_P_here_eV": {"r²SCAN": 1.78, "PBEsol": 1.51, "RPBE": 1.32}, "main_hops": [{"hop": 1, "between_forms": ["A", "A"], "atoms_that_move_A": [["P", 2.82], ["Al", 0.85], ["Al", 0.85]], "P_at_the_top": {"neighbours_A": {"Al": [2.22, 2.22, 2.23, 2.27]}, "next_atom_beyond_those_A": 3.18, "Voronoi_volume_A3": 14.5}, "top_over_its_two_ends_eV": {"r²SCAN": [0.26, 0.26]}, "top_over_the_lowest_form_eV": {"r²SCAN": 0.26}}], "lowest_route_in_any_direction": {"hops_in_a_repeat": 1, "repeat_A": 2.83, "highest_hop": 1, "migration_barrier_eV": {"r²SCAN": 0.26, "PBEsol": 0.24, "RPBE": 0.18}}}], "at_the_boundary": [{"defect": "P on a site", "searched": {"PET-MAD": {"starts": 10, "forms": 2}, "r²SCAN": {"forms": 2}}, "forms": [{"form": "A", "P": {"height_A": 0.01, "neighbours_A": {"Al": [2.57, 2.59, 2.66, 2.66, 2.79, 2.85, 2.93, 2.93, 2.95, 2.96, 3.09, 3.11]}, "next_atom_beyond_those_A": 3.85, "Voronoi_volume_A3": 15.9, "from_the_nearest_Al_site_A": 0.33}, "over_the_lowest_form_eV": {"r²SCAN": 0.0}}, {"form": "B", "P": {"height_A": 2.55, "neighbours_A": {"Al": [2.62, 2.64, 2.67, 2.79, 2.8, 2.81, 2.84, 2.85, 2.87, 2.98, 3.02, 3.02]}, "next_atom_beyond_those_A": 3.82, "Voronoi_volume_A3": 15.8, "from_the_nearest_Al_site_A": 0.23}, "over_the_lowest_form_eV": {"r²SCAN": 0.02}}], "lowest_form_over_the_lowest_state_of_P_here_eV": {"r²SCAN": 0.0, "PBEsol": 0.0, "RPBE": 0.0}}, {"defect": "P in place of Al, with one Al vacancy", "searched": {"PET-MAD": {"starts": 46, "forms": 15, "paths": 113}, "r²SCAN": {"forms": 4, "paths": 4, "further_tops_looked_at": 7}}, "forms": [{"form": "A", "P": {"height_A": 0.25, "neighbours_A": {"Al": [2.52, 2.63, 2.65, 2.66, 2.78, 2.82, 2.89, 3.01, 3.03, 3.11, 3.13]}, "next_atom_beyond_those_A": 3.76, "Voronoi_volume_A3": 17.1, "from_the_nearest_Al_site_A": 0.35}, "emptiest_Al_site_before_it_was_emptied": {"height_A": 2.33, "neighbours_A": {"Al": [2.82, 2.82, 2.82, 2.82, 2.82, 2.82, 2.82, 2.82, 2.82, 2.84, 2.84, 2.84]}, "next_atom_beyond_those_A": 3.99, "Voronoi_volume_A3": 16.0}, "nearest_atom_to_that_site_now_A": 2.72, "P_to_that_A": 2.72, "over_the_lowest_form_eV": {"r²SCAN": 0.0}}, {"form": "B", "P": {"height_A": 2.51, "neighbours_A": {"Al": [2.53, 2.58, 2.64, 2.68, 2.73, 2.85, 2.93, 3.07, 3.07, 3.13, 3.19]}, "next_atom_beyond_those_A": 3.62, "Voronoi_volume_A3": 17.4, "from_the_nearest_Al_site_A": 0.39}, "emptiest_Al_site_before_it_was_emptied": {"height_A": 2.33, "neighbours_A": {"Al": [2.82, 2.82, 2.82, 2.82, 2.82, 2.82, 2.82, 2.82, 2.82, 2.84, 2.84, 2.84]}, "next_atom_beyond_those_A": 3.99, "Voronoi_volume_A3": 16.0}, "nearest_atom_to_that_site_now_A": 2.5, "P_to_that_A": 2.5, "over_the_lowest_form_eV": {"r²SCAN": 0.02}}, {"form": "C", "P": {"height_A": 0.02, "neighbours_A": {"Al": [2.48, 2.53, 2.55, 2.7, 2.85, 2.98, 3.0, 3.01, 3.04]}, "next_atom_beyond_those_A": 3.22, "Voronoi_volume_A3": 17.6, "from_the_nearest_Al_site_A": 0.5}, "emptiest_Al_site_before_it_was_emptied": {"height_A": 0.0, "neighbours_A": {"Al": [2.82, 2.82, 2.82, 2.82, 2.82, 2.82, 2.84, 2.84, 2.84, 2.84, 2.84, 2.84]}, "next_atom_beyond_those_A": 4.01, "Voronoi_volume_A3": 16.1}, "nearest_atom_to_that_site_now_A": 2.39, "P_to_that_A": 2.39, "over_the_lowest_form_eV": {"r²SCAN": 0.02}}, {"form": "D", "P": {"height_A": 2.4, "neighbours_A": {"Al": [2.59, 2.6, 2.67, 2.7, 2.8, 2.83, 2.89, 2.9, 2.93, 3.05, 3.07]}, "next_atom_beyond_those_A": 3.73, "Voronoi_volume_A3": 16.9, "from_the_nearest_Al_site_A": 0.25}, "emptiest_Al_site_before_it_was_emptied": {"height_A": 0.0, "neighbours_A": {"Al": [2.82, 2.82, 2.82, 2.82, 2.82, 2.82, 2.84, 2.84, 2.84, 2.84, 2.84, 2.84]}, "next_atom_beyond_those_A": 4.01, "Voronoi_volume_A3": 16.1}, "nearest_atom_to_that_site_now_A": 2.77, "P_to_that_A": 2.77, "over_the_lowest_form_eV": {"r²SCAN": 0.15}}], "lowest_form_over_the_lowest_state_of_P_here_eV": {"r²SCAN": 0.51, "PBEsol": 0.59, "RPBE": 0.45}, "main_hops": [{"hop": 1, "between_forms": ["A", "D"], "atoms_that_move_A": [["P", 2.63]], "P_at_the_top": {"height_A": 1.44, "neighbours_A": {"Al": [2.41, 2.43, 2.6, 2.61, 2.64, 2.93]}, "next_atom_beyond_those_A": 3.35, "Voronoi_volume_A3": 18.9}, "top_over_its_two_ends_eV": {"r²SCAN": [0.27, 0.11]}, "top_over_the_lowest_form_eV": {"r²SCAN": 0.27}}, {"hop": 2, "between_forms": ["C", "A"], "atoms_that_move_A": [["Al", 2.72]], "Al_at_the_top": {"height_A": 1.05, "neighbours_A": {"P": [2.51], "Al": [2.6, 2.65, 2.77, 2.94, 2.95]}, "next_atom_beyond_those_A": 3.26, "Voronoi_volume_A3": 20.4}, "top_over_its_two_ends_eV": {"r²SCAN": [0.62, 0.64]}, "top_over_the_lowest_form_eV": {"r²SCAN": 0.64}}, {"hop": 3, "between_forms": ["A", "A"], "atoms_that_move_A": [["Al", 2.75]], "Al_at_the_top": {"height_A": 2.05, "neighbours_A": {"P": [2.5], "Al": [2.6, 2.6, 2.72, 2.93, 2.93]}, "next_atom_beyond_those_A": 3.24, "Voronoi_volume_A3": 20.0}, "top_over_its_two_ends_eV": {"r²SCAN": [0.65, 0.65]}, "top_over_the_lowest_form_eV": {"r²SCAN": 0.65}}], "lowest_route_along_[1-10]": {"hops_in_a_repeat": 6, "repeat_A": {"[1-10]": 1.41, "[11-2]": 2.45}, "highest_hop": 3, "migration_barrier_eV": {"r²SCAN": 0.65, "PBEsol": 0.49, "RPBE": 0.49}}, "lowest_route_along_[11-2]": {"hops_in_a_repeat": 6, "repeat_A": {"[1-10]": 1.41, "[11-2]": 2.45}, "highest_hop": 3, "migration_barrier_eV": {"r²SCAN": 0.65, "PBEsol": 0.49, "RPBE": 0.49}}}, {"defect": "P as an interstitial, or on a site beside an interstitial Al atom", "searched": {"PET-MAD": {"starts": 81, "forms": 11, "paths": 51}, "r²SCAN": {"forms": 1, "paths": 2, "further_tops_looked_at": 2}}, "forms": [{"form": "A", "P": {"height_A": 1.3, "neighbours_A": {"Al": [2.31, 2.33, 2.34, 2.38, 2.39, 2.42]}, "next_atom_beyond_those_A": 3.39, "Voronoi_volume_A3": 12.9, "from_the_nearest_Al_site_A": 1.86}, "over_the_lowest_form_eV": {"r²SCAN": 0.0}}], "lowest_form_over_the_lowest_state_of_P_here_eV": {"r²SCAN": 1.44, "PBEsol": 1.17, "RPBE": 0.99}, "main_hops": [{"hop": 1, "between_forms": ["A", "A"], "atoms_that_move_A": [["P", 3.79]], "P_at_the_top": {"height_A": 0.56, "neighbours_A": {"Al": [2.23, 2.23, 2.28, 2.39]}, "next_atom_beyond_those_A": 2.76, "Voronoi_volume_A3": 13.9}, "top_over_its_two_ends_eV": {"r²SCAN": [0.22, 0.22]}, "top_over_the_lowest_form_eV": {"r²SCAN": 0.22}}], "lowest_route_along_[1-10]": {"hops_in_a_repeat": 2, "repeat_A": {"[1-10]": 1.41, "[11-2]": 2.45}, "highest_hop": 1, "migration_barrier_eV": {"r²SCAN": 0.22, "PBEsol": 0.24, "RPBE": 0.21}}, "lowest_route_along_[11-2]": {"hops_in_a_repeat": 2, "repeat_A": {"[1-10]": 1.41, "[11-2]": 2.45}, "highest_hop": 1, "migration_barrier_eV": {"r²SCAN": 0.22, "PBEsol": 0.24, "RPBE": 0.21}}}], "result": {"in the perfect crystal": {"carried_in_r²SCAN_by": "P in place of Al, with one Al vacancy", "activation_energy_eV": {"r²SCAN": 1.23, "PBEsol": 1.15, "RPBE": 1.01}}, "along [1-10]": {"carried_in_r²SCAN_by": "P in place of Al, with one Al vacancy", "activation_energy_eV": {"r²SCAN": 1.16, "PBEsol": 1.07, "RPBE": 0.94}}, "along [11-2]": {"carried_in_r²SCAN_by": "P in place of Al, with one Al vacancy", "activation_energy_eV": {"r²SCAN": 1.16, "PBEsol": 1.07, "RPBE": 0.94}}, "segregation_energy_eV_negative_if_bound": {"r²SCAN": -0.07, "PBEsol": -0.05, "RPBE": -0.07}, "easiest_top_over_the_lowest_state_in_the_perfect_crystal_eV": {"r²SCAN": 1.09, "PBEsol": 1.02, "RPBE": 0.87}, "easiest_direction_less_the_perfect_crystal_eV": {"r²SCAN": -0.07, "PBEsol": -0.08, "RPBE": -0.07}, "agreement": "The methods agree on the sign. In r²SCAN, PBEsol and RPBE the activation energy is lower along the boundary. They span 0.01 eV, or 12% of the largest.", "with_the_segregation_energy_counted": {"about": "That difference plus the segregation energy is the change in the activation energy of the flux of P, while it's dilute and in equilibrium with the perfect crystal. A strongly bound one soon fills its sites, and then gains less.", "easiest_direction_less_the_perfect_crystal_eV": {"r²SCAN": -0.13, "PBEsol": -0.13, "RPBE": -0.14}, "agreement": "The methods agree on the sign. In r²SCAN, PBEsol and RPBE that flux has a lower activation energy along the boundary. They span 0.01 eV, or 7% of the largest."}, "log10_rates": {"about": "The common logarithm of (kT/h) exp(−E/kT), per second, with that activation energy as E. The prefactor is assumed, and entropies and correlation are left out, so it may be off by a few powers of ten.", "at_100_C": {"easiest direction": {"r²SCAN": -2.8, "PBEsol": -1.6, "RPBE": 0.2, "spread": 3.0}, "perfect crystal": {"r²SCAN": -3.7, "PBEsol": -2.6, "RPBE": -0.8, "spread": 2.9}}, "at_400_C": {"easiest direction": {"r²SCAN": 4.5, "PBEsol": 5.1, "RPBE": 6.1, "spread": 1.6}, "perfect crystal": {"r²SCAN": 3.9, "PBEsol": 4.5, "RPBE": 5.6, "spread": 1.7}}}}, "structures": {"of": "P in place of Al, with one Al vacancy, at the boundary, relaxed in r²SCAN", "cell_A": [[8.4739, 4.8924, 0.0], [-8.4739, 4.8924, 0.0], [0.0, 0.0, 27.7267]], "boundary_at_z_A": 13.86, "symbols": "Al Al Al Al Al Al Al Al Al Al Al Al Al Al Al Al Al Al Al Al Al Al Al Al Al Al Al Al Al Al Al Al Al Al Al Al Al Al Al Al Al Al Al Al Al Al Al Al Al Al Al Al Al Al Al Al Al Al Al Al Al Al Al Al Al Al Al Al Al Al Al Al Al Al Al Al Al Al Al Al Al Al Al Al Al Al Al Al Al Al Al Al Al Al Al Al Al Al Al Al Al Al Al Al Al Al Al Al Al Al Al Al Al Al Al Al Al Al Al Al Al Al Al Al Al Al Al Al Al Al Al Al Al Al Al Al Al Al Al Al Al Al P", "lowest_form_A": [[-4.94, 6.12, 0.0], [-3.53, 3.67, 0.0], [-2.12, 6.12, 0.0], [-0.71, 8.56, 0.0], [-0.71, 3.67, 0.0], [0.71, 6.12, 0.0], [2.12, 8.56, 0.0], [0.71, 1.22, 0.0], [2.12, 3.67, 0.0], [3.53, 6.12, 0.0], [4.94, 3.67, 0.0], [6.36, 6.12, 0.0], [-3.53, 5.3, 2.32], [-3.53, 6.94, 4.63], [-4.94, 6.12, 6.94], [-3.54, 5.34, 9.3], [-3.51, 6.92, 16.18], [-3.51, 5.29, 18.49], [-4.93, 6.11, 20.8], [-3.52, 6.93, 23.1], [-3.53, 5.3, 25.4], [-2.12, 2.86, 2.33], [-2.12, 4.5, 4.63], [-3.53, 3.69, 6.96], [-2.12, 2.87, 9.25], [-2.14, 4.52, 11.56], [-3.53, 3.68, 13.87], [-2.12, 4.5, 16.16], [-2.11, 2.85, 18.48], [-3.52, 3.66, 20.79], [-2.11, 4.48, 23.1], [-2.12, 2.85, 25.4], [-0.71, 5.31, 2.33], [-0.71, 6.94, 4.63], [-2.12, 6.13, 6.94], [-0.72, 5.32, 9.25], [-0.75, 6.94, 11.55], [-2.15, 6.12, 13.83], [-0.68, 6.93, 16.17], [-0.69, 5.3, 18.47], [-2.11, 6.11, 20.79], [-0.7, 6.93, 23.1], [-0.7, 5.3, 25.4], [0.7, 7.75, 2.33], [0.71, 9.39, 4.63], [-0.71, 8.57, 6.96], [0.71, 7.76, 9.25], [0.71, 9.38, 11.54], [-0.71, 8.56, 13.86], [0.74, 9.38, 16.17], [0.72, 7.74, 18.48], [-0.69, 8.56, 20.79], [0.71, 9.37, 23.1], [0.71, 7.74, 25.4], [0.7, 2.86, 2.32], [0.71, 4.5, 4.63], [-0.7, 3.68, 6.94], [0.69, 2.87, 9.24], [0.7, 4.5, 11.55], [-0.69, 3.66, 13.86], [0.72, 4.48, 16.18], [0.73, 2.85, 18.47], [-0.69, 3.67, 20.79], [0.71, 4.48, 23.1], [0.71, 2.85, 25.4], [2.12, 5.3, 2.33], [2.12, 6.94, 4.63], [0.7, 6.12, 6.94], [2.11, 5.32, 9.25], [2.12, 6.94, 11.55], [0.7, 6.13, 13.86], [2.13, 6.91, 16.18], [2.13, 5.29, 18.48], [0.72, 6.11, 20.78], [2.12, 6.93, 23.1], [2.12, 5.3, 25.4], [3.53, 7.75, 2.33], [3.54, 9.39, 4.63], [2.12, 8.57, 6.94], [3.52, 7.76, 9.26], [3.56, 9.43, 11.57], [2.14, 8.57, 13.87], [3.55, 9.38, 16.18], [3.55, 7.74, 18.47], [2.13, 8.56, 20.79], [3.54, 9.37, 23.1], [3.53, 7.74, 25.4], [2.12, 0.41, 2.33], [2.12, 2.05, 4.63], [0.71, 1.23, 6.94], [2.13, 0.42, 9.26], [2.13, 2.08, 11.52], [0.7, 1.22, 13.86], [2.16, 2.03, 16.16], [2.14, 0.4, 18.5], [0.72, 1.22, 20.79], [2.13, 2.03, 23.1], [2.12, 0.4, 25.4], [3.53, 2.86, 2.33], [3.54, 4.5, 4.63], [2.13, 3.67, 6.95], [3.55, 2.86, 9.28], [3.54, 4.48, 11.53], [2.12, 3.68, 13.86], [3.56, 4.46, 16.16], [3.55, 2.85, 18.49], [2.13, 3.67, 20.79], [3.54, 4.48, 23.1], [3.53, 2.85, 25.4], [4.94, 5.31, 2.33], [4.95, 6.94, 4.63], [3.53, 6.13, 6.94], [4.94, 5.31, 9.25], [4.94, 6.94, 11.55], [3.54, 6.1, 13.86], [4.96, 6.92, 16.18], [4.96, 5.29, 18.47], [3.54, 6.11, 20.79], [4.95, 6.93, 23.1], [4.94, 5.3, 25.4], [6.35, 2.86, 2.33], [6.36, 4.49, 4.63], [4.94, 3.68, 6.94], [6.33, 2.86, 9.28], [6.33, 4.46, 11.55], [4.92, 3.6, 13.81], [6.38, 4.49, 16.16], [6.37, 2.85, 18.47], [4.96, 3.66, 20.79], [6.36, 4.48, 23.1], [6.36, 2.85, 25.4], [7.77, 5.3, 2.33], [7.77, 6.94, 4.63], [6.35, 6.13, 6.94], [7.77, 5.31, 9.25], [7.76, 6.94, 11.55], [6.34, 6.11, 13.86], [7.78, 6.93, 16.18], [7.78, 5.3, 18.47], [6.36, 6.11, 20.78], [7.78, 6.93, 23.1], [7.77, 5.3, 25.4], [-5.15, 6.23, 13.61]], "top_of_the_easiest_route_A": [[-4.94, 6.12, 0.0], [-3.53, 3.67, 0.0], [-2.12, 6.12, 0.0], [-0.71, 8.56, 0.0], [-0.71, 3.67, 0.0], [0.71, 6.12, 0.0], [2.12, 8.56, 0.0], [0.71, 1.22, 0.0], [2.12, 3.67, 0.0], [3.53, 6.12, 0.0], [4.94, 3.67, 0.0], [6.36, 6.12, 0.0], [-3.52, 5.3, 2.32], [-3.51, 6.93, 4.63], [-4.92, 6.11, 6.95], [-3.48, 5.27, 9.25], [-3.54, 6.95, 16.16], [-3.55, 5.32, 18.47], [-4.95, 6.13, 20.79], [-3.54, 6.94, 23.1], [-3.54, 5.3, 25.4], [-2.11, 2.85, 2.33], [-2.1, 4.48, 4.62], [-3.51, 3.66, 6.93], [-2.1, 2.83, 9.23], [-2.02, 4.43, 11.51], [-3.54, 3.7, 13.8], [-2.15, 4.51, 16.14], [-2.14, 2.88, 18.47], [-3.54, 3.68, 20.78], [-2.13, 4.49, 23.1], [-2.13, 2.86, 25.4], [-0.7, 5.3, 2.33], [-0.69, 6.93, 4.63], [-2.09, 6.11, 6.94], [-0.67, 5.3, 9.23], [-0.72, 6.95, 11.53], [-2.14, 6.13, 13.81], [-0.72, 6.95, 16.17], [-0.73, 5.32, 18.47], [-2.13, 6.13, 20.78], [-0.72, 6.94, 23.1], [-0.71, 5.3, 25.4], [0.72, 7.74, 2.33], [0.72, 9.37, 4.63], [-0.69, 8.55, 6.95], [0.74, 7.75, 9.25], [0.76, 9.38, 11.56], [-0.72, 8.57, 13.86], [0.7, 9.39, 16.17], [0.69, 7.76, 18.48], [-0.72, 8.57, 20.79], [0.7, 9.39, 23.1], [0.7, 7.75, 25.4], [0.72, 2.85, 2.32], [0.73, 4.48, 4.63], [-0.68, 3.66, 6.92], [0.71, 2.85, 9.23], [0.73, 4.54, 11.54], [-0.69, 3.67, 13.86], [0.68, 4.51, 16.19], [0.68, 2.88, 18.5], [-0.72, 3.69, 20.8], [0.7, 4.5, 23.1], [0.7, 2.86, 25.4], [2.13, 5.3, 2.33], [2.14, 6.93, 4.63], [0.74, 6.11, 6.94], [2.15, 5.28, 9.25], [2.15, 6.96, 11.55], [0.69, 6.16, 13.86], [2.1, 6.94, 16.17], [2.1, 5.32, 18.48], [0.69, 6.13, 20.78], [2.11, 6.94, 23.1], [2.11, 5.31, 25.4], [3.54, 7.74, 2.32], [3.55, 9.37, 4.63], [2.14, 8.56, 6.95], [3.55, 7.75, 9.28], [4.23, 10.61, 11.81], [2.15, 8.61, 13.82], [3.52, 9.4, 16.15], [3.51, 7.76, 18.47], [2.11, 8.57, 20.79], [3.52, 9.39, 23.1], [3.52, 7.75, 25.4], [2.13, 0.4, 2.33], [2.14, 2.03, 4.63], [0.74, 1.21, 6.96], [2.19, 0.4, 9.32], [1.99, 2.13, 11.54], [0.64, 1.22, 13.88], [2.07, 2.08, 16.24], [2.11, 0.42, 18.49], [0.7, 1.24, 20.79], [2.11, 2.05, 23.1], [2.11, 0.41, 25.4], [3.54, 2.85, 2.33], [3.55, 4.48, 4.64], [2.15, 3.66, 6.96], [3.58, 2.8, 9.32], [3.56, 4.45, 11.56], [2.09, 3.74, 13.88], [3.52, 4.5, 16.18], [3.52, 2.87, 18.49], [2.11, 3.68, 20.79], [3.52, 4.5, 23.1], [3.52, 2.86, 25.4], [4.95, 5.3, 2.33], [4.96, 6.92, 4.63], [3.55, 6.12, 6.95], [4.96, 5.27, 9.25], [4.93, 6.95, 11.53], [3.53, 6.14, 13.86], [4.93, 6.95, 16.17], [4.93, 5.32, 18.47], [3.52, 6.13, 20.79], [4.93, 6.94, 23.1], [4.93, 5.31, 25.4], [6.36, 2.85, 2.33], [6.38, 4.48, 4.63], [4.96, 3.66, 6.95], [6.36, 2.84, 9.28], [6.35, 4.46, 11.55], [4.93, 3.62, 13.82], [6.35, 4.5, 16.17], [6.34, 2.87, 18.47], [4.93, 3.68, 20.79], [6.35, 4.49, 23.1], [6.35, 2.86, 25.4], [7.78, 5.29, 2.33], [7.79, 6.92, 4.63], [6.38, 6.1, 6.94], [7.8, 5.29, 9.25], [7.74, 6.89, 11.54], [6.32, 6.12, 13.86], [7.74, 6.95, 16.19], [7.75, 5.32, 18.48], [6.34, 6.13, 20.79], [7.76, 6.94, 23.1], [7.76, 5.3, 25.4], [-5.29, 6.32, 14.0]]}, "run_times": ["search for forms and paths on the learned potential PET-MAD, 26 runs (107 to 145 atoms): 1 to 2,471 s each on 8 vCPUs (AMD EPYC 9755).", "search for forms and paths on the learned potential PET-MAD, 2 runs (143 to 145 atoms): 857 to 1,264 s each on 16 vCPUs (Intel Xeon 6975P-C).", "force constants on the learned potential PET-MAD, from which DFT's optimiser starts, 8 runs (143 to 145 atoms): 51 to 136 s each on 8 vCPUs (AMD EPYC 9755).", "r²SCAN relaxations of forms, paths and saddles in the DFT code, 11 runs (143 to 145 atoms): 13 to 55 s each on one H100.", "r²SCAN single point, with a search for lower electronic states, in the DFT code, 17 runs (107 to 145 atoms): 12 to 21 s each on one H100.", "PBEsol stresses of the perfect crystal, for its lattice, in the DFT code (1 atoms): 4 s on 16 vCPUs (AMD EPYC).", "PBEsol single point, with a search for lower electronic states, in the DFT code, 13 runs (107 to 145 atoms): 11 to 18 s each on one H100.", "RPBE stresses of the perfect crystal, for its lattice, in the DFT code (1 atoms): 4 s on 16 vCPUs (AMD EPYC).", "RPBE single point, with a search for lower electronic states, in the DFT code, 13 runs (107 to 145 atoms): 11 to 21 s each on one H100.", "r²SCAN single point, with a search for lower electronic states, in the DFT code (144 atoms): 11 s on one H200.", "PBEsol single point, with a search for lower electronic states, in the DFT code (144 atoms): 13 s on one H200.", "RPBE single point, with a search for lower electronic states, in the DFT code (144 atoms): 90 s on 16 vCPUs (Intel Xeon 6975P-C).", "r²SCAN relaxations of forms, paths and saddles in the DFT code, 16 runs (107 to 109 atoms): 35 to 1,462 s each on 8 vCPUs (AMD EPYC 9755).", "r²SCAN single point, with a search for lower electronic states, in the DFT code (108 atoms): 95 s on 8 vCPUs (AMD EPYC).", "PBEsol single point, with a search for lower electronic states, in the DFT code (108 atoms): 39 s on 8 vCPUs (AMD EPYC).", "RPBE single point, with a search for lower electronic states, in the DFT code (108 atoms): 50 s on 8 vCPUs (AMD EPYC)."]}